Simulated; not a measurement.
{"formula": "Mg6IrPt5", "space_group": "P2/m", "property": "optical response and colour of a metal", "method": {"name": "r²SCAN", "program": "dft", "known_error": "In our tests on 21 metals, its reflectance near 633 nm missed the measured one by 4 percentage points in the median, but by 19 to 28 in copper, TiN and AuAl₂, and in an earlier test by 38 in VN."}, "notes": ["The spectrum is that of independent particles, without local fields or spin–orbit coupling. The free electrons' damping isn't calculated, but taken as 0.1 eV. The transitions between bands are smeared by 0.1 eV, and their lifetimes, which would smooth peaks and dips, are left out.", "A reflectance is a flat surface's at normal incidence, and the colour is that of its mirror reflection in daylight. They and ε are means over polarisations. The film is free-standing and has that mean ε, and the sunlight is AM1.5G. The sphere is far smaller than the wavelength, and a value for a range is a mean over photon energy.", "The lowest plasmon is taken as the first energy at which ε₁ rises through zero with an ε₂ under 2, or under 5 if that zero is sharp. The strongest peak of energy loss can lie far higher. Over 8 eV ε₁ often grazes zero, so the plasmon can be many eV wide, and another zero could have counted. Its energy hasn't been tested against measurement."], "values": {"unscreened_plasma_energy_of_free_electrons_eV": 6.02, "least_unscreened_plasma_energy_over_polarisations_eV": 5.53, "polarisation_of_plasmon_and_onset": "in the direction in which the crystal conducts best", "lowest_plasmon_eV": 16.4, "interband_onset_eV": null, "reflectance_percent": {"450 nm": 61, "550 nm": 64, "633 nm": 68, "650 nm": 69}, "permittivity_at_633_nm": {"ε1": -12, "ε2": 17}, "interband_ε2": {"0.5 eV": 58, "0.75 eV": 37, "1 eV": 32, "1.25 eV": 29, "1.5 eV": 25, "2 eV": 16, "3 eV": 9.0, "5 eV": 5.2}, "plasmonic_quality_−ε1/ε2_at_633_nm": 0.71, "colour_CIELAB": {"L*": 84, "a*": 1, "b*": 3, "C*": 3}, "sunlight_absorbed_by_an_opaque_piece_percent": 30, "daylight_through_a_10_nm_film_percent": 26, "width_of_hyperbolic_range_eV": 0.0, "absorption_of_a_small_sphere_in_water_um2_per_um3": {"400 to 700 nm": 19, "700 to 1350 nm": 3.9}, "mean_interband_ε2_from_800_to_2500_nm": 34}, "structure": {"cell": {"a": 4.483, "b": 6.099, "c": 6.918, "beta": 104.32}, "sites": [["Mg", "2i", 0, 0.2482, 0], ["Mg", "4o", 0.3361, 0.2483, 0.6697], ["Ir", "1d", 0.5, 0, 0], ["Pt", "1e", 0.5, 0.5, 0], ["Pt", "2m", 0.165, 0, 0.3333], ["Pt", "2n", 0.1667, 0.5, 0.336]], "relaxed_in": "r²SCAN", "starting_structure": "a calculated one from the Alexandria database"}, "ground_state": {"method": "r²SCAN", "program": "dft", "energy_above_hull_meV_per_atom": 17, "magnetic_order": "none"}, "notes_on_the_results": {"notes": ["The free electrons' plasma energy is 6.02 eV (6.6 at 42° from a, 5.8 at 28° from c and 5.5 along b). The plasmon is given for light polarised in the direction in which the crystal conducts best. That polarisation's ε₁ first rises through zero at 6.84 eV, but with an ε₂ of 2.6 that is too damped to count as a plasmon. With such a loss a zero counts only if its width is under a fifth of its energy, and this one's width is 4.08 eV. The lowest zero that is sharp, or has little loss, is the plasmon at 16.40 eV.", "For light polarised in the direction in which the crystal conducts best, the ε₂ of the transitions between bands is already over 1 at 0.3 eV, the lowest energy that is looked at, so no onset is given. A clear window, in which it stays under 1 just above the plasmon, is looked for only where the plasmon lies under 5 eV.", "At 633 nm, by axis, ε is −16 + 13i at 42° from a, −11 + 18i at 27° from c and −8.8 + 19i along b. Depending on the polarisation, the reflectance runs from 63 to 75%, a contrast of 11 points by the unrounded values.", "The absorption of a small sphere of it in water has no strong, clear peak between 0.5 and 5 eV, but rises to 86 μm² per μm³ by 5 eV. The sphere's plasmon needs ε₁ near −3.5 and a small ε₂.", "From 6.84 eV to 7.14 eV, ε₁ is negative for one polarisation and positive for another. But to count as hyperbolic it has to be larger in size than ε₂ in both, and no such range is 0.05 eV wide. Within that stretch it comes nearest at 6.96 eV, where ε is −0.21 + 3.0i at 29° from c and 0.17 + 2.5i at 43° from a."]}, "run_times": {"this_property": ["r²SCAN single point with independent-particle optics (12 atoms, 320 k-points, 160-point k-mesh for the optics, 172 bands, k·p interpolation between the k-points): 75 s on 16 vCPUs (AMD EPYC)."]}}